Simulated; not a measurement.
{"formula": "CdSnSbP", "space_group": "Cc", "property": "surface energy and band edges", "of": {"face": "(0 2 1)", "terminations": ["CdSn, with Sn at 0.22 Å beneath it as cut", "Sb2P2, with Cd at 0.72 Å beneath it as cut"]}, "method": {"name": "r²SCAN+rVV10 on a slab", "program": "dft"}, "notes": ["The cut breaks 1.5 Cd–P (2.56 Å), 1.5 Cd–Sb (2.83 Å), 1.5 Sn–P (2.55 Å) and 1.5 Sn–Sb (2.80 Å) bonds per nm², for the two new faces together.", "The slab's two sides differ, so its energy and stress are their means, and any pair of numbers is in the order of the terminations.", "The slab is bare and stoichiometric. A learned potential (PET-OMat) chose its cut.", "The values leave out spin–orbit coupling."], "caution": "Some of these results are doubtful; see the notes after them.", "structure": {"cell": {"a": 8.801, "b": 8.81, "c": 7.432, "beta": 125.24}, "sites": [["Cd", "4a", 0, 0.1485, 0], ["Sn", "4a", 0.0355, 0.3877, 0.5012], ["Sb", "4a", 0.1457, 0.121, 0.7504], ["P", "4a", 0.1446, 0.3806, 0.251]], "relaxed_in": "r²SCAN+rVV10", "starting_structure": "a calculated one from the Open Quantum Materials Database", "slab": {"atoms": 40, "thickness_A": 17.8, "surface_cell": {"a": 7.5, "b": 8.8, "gamma": 90.9}}}, "values": {"mean_surface_energy_J_per_m2": null, "ionisation_energy_eV": null, "electron_affinity_eV": null}, "ground_state": {"method": "r²SCAN+rVV10", "program": "dft", "energy_above_hull_meV_per_atom": 20, "magnetic_order": "none"}, "notes_on_the_results": {"notes": ["As cut, the slab seems to have an electric field inside, from a polar cut or from charge that passes between its sides, and it wasn't relaxed. Another termination of this face needn't have one. Such a field tilts a slab's levels, and makes its energy depend on its thickness. So its figures are unreliable, and none is given as a value.", "The remaining notes are on the crystal's structure and ground state.", "In r²SCAN+rVV10, a gap as narrow as this crystal's is often half the real one, or less."], "on_the_method": {"known_error": "None applies, since it gives no value."}}, "run_times": {"this_property": ["The learned potential PET-OMat, first guess at the structure, which DFT may not use (8 atoms): 8 s on 4 vCPUs (Intel Xeon).", "The learned potential PET-OMat, screening and relaxations of candidate slabs, 4 runs (at most 128 atoms): from 51 s (1 face) to 3.0 min (13 faces) on 16 vCPUs, summing to 6.4 min.", "r²SCAN+rVV10 single point, 36 runs: from 20 s (16 atoms, 90 k-points) to 6.6 min (64 atoms, 36 k-points, cell with vacuum) on 16 vCPUs (AMD EPYC), summing to 68 min.", "r²SCAN+rVV10 single point, 4 runs (8 atoms): from 24 s (150 k-points) to 34 s (140 k-points) on 4 vCPUs (AMD EPYC), summing to 2.0 min.", "r²SCAN+rVV10 relaxation in a fixed cell, 10 runs (cell with vacuum): from 58 s (24 atoms, 12 k-points, 6 steps) to 6.3 min (64 atoms, 18 k-points, 6 steps) on 16 vCPUs (AMD EPYC), summing to 23 min.", "HSE06 single point with band energies, 2 runs (8 atoms, 75 k-points): 61 s (bands at 4 k-points) and 77 s (bands at 5 k-points) on 16 vCPUs (Intel Xeon).", "r²SCAN+rVV10 single point with band energies (8 atoms, 75 k-points, bands at 1 k-point): 13 s on 4 vCPUs (AMD EPYC).", "r²SCAN+rVV10 single point with band energies, 3 runs (64 atoms, bands at 17 k-points, cell with vacuum): from 3.7 min (12 k-points) to 5.7 min (36 k-points) on 16 vCPUs (AMD EPYC), summing to 14 min.", "HSE06 single point (24 atoms, 12 k-points, cell with vacuum): 19 min on 16 vCPUs (AMD EPYC).", "HSE06 single point, 3 runs (48 atoms, cell with vacuum): from 35 min (6 k-points) to 74 min (8 k-points) on 32 vCPUs (AMD EPYC), summing to 2.6 h.", "Together these used 118 vCPU-hours.", "These runs were for 7 cuts of its faces together."]}}